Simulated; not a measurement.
{"formula": "KTcO4", "space_group": "I4_1/a", "property": "point defect", "of": {"defect": "W on Tc's site"}, "method": {"name": "DD-RSH-CAM supercell at one k-point, with the atoms held where r²SCAN left them after a search in PBEsol, and corrected for its size", "program": "VASP 6.6.1, with our DFT code for the band gap and the permittivities, and pydefect 0.10.1 for the correction", "known_error": "Four deep acceptors' levels were 0.4 to 1.2 eV deeper than measured."}, "notes": ["Charges from +3 to −1 were calculated, in a supercell of 60 atoms whose images lie 10.9 Å apart. There, at one mean-value k-point, away from Γ, VASP relaxed 20 defect structures with PBEsol, and then, with r²SCAN, the best at each charge that the defect held. A relaxation stops, often at its first step in the second functional, once it is predicted to gain under 4 meV more in the first or 8 meV in the second, and that gain is counted. One that runs out of steps may have up to 50 meV left. The size correction (after Kumagai and Oba) uses a static permittivity of 4.8 to 5.6 by axis.", "VASP then ran DD-RSH-CAM on five of the defect's structures and on the perfect cell, with the atoms held. Those are the states that were stable in r²SCAN or might become so, with any other spin that lay lowest in PBEsol but that neither of the two could hold, and the hybrid hasn't tested any other charge. The valence-band top is the perfect cell's highest level, moved by r²SCAN's step from its k-point to the true top, and the gap of 7.1 eV is DD-RSH-CAM's by our DFT code. DD-RSH-CAM's share of exact exchange falls from 100% at short range to 37% at long range, which is the inverse of the crystal's electronic permittivity, and is half way between at 0.4 Å. Where a band edge is made of d levels whose shell isn't full, DD-RSH-CAM's gap can be far too wide: by 1 to 3 eV in the monoxides from MnO to NiO (Liu et al., 2020, J. Phys.: Condens. Matter 32, 015502). In our tests it is 0.7 eV too wide in TiO₂, whose shell is empty, and in LiCoO₂, whose cobalt has no moment, it is 6.5 eV where HSE06 gives 4.2.", "Where W has a partly filled d or f shell, its levels are less sure, since its structures and spins come from semilocal functionals, and a hybrid too can misplace such a shell.", "This W has no valence electron left to give once the defect's charge is −1, so at +1 the further holes are on the host's atoms. Only the nearest neighbours are listed, so longer bonds may be left out.", "Spin–orbit coupling is left out, though it is strong in the 5d shell of W, so any level or spin that involves that shell is less sure.", "The remaining notes are on the crystal's structure and ground state.", "The gap in r²SCAN is typically 20 to 30% too narrow, by our tests."], "caution": "Some of these results are doubtful; see the notes after them.", "values": {"host_band_gap_eV": 7.12, "stable_charges": [1, 0, -1], "further_charges_may_be_stable": true, "transition_levels": [{"charges": "+1/0", "above_valence_band_eV": 3.38, "below_conduction_band_eV": 3.73}, {"charges": "0/-1", "above_valence_band_eV": 3.82, "below_conduction_band_eV": 3.29}]}, "structure": {"origin_choice": 2, "cell": {"a": 5.657, "c": 12.62}, "sites": [["K", "4a", 0, 0.25, 0.125], ["Tc", "4b", 0, 0.25, 0.625], ["O", "16f", 0.1198, 0.0314, 0.7024]], "relaxed_in": "r²SCAN", "starting_structure": "a calculated one from the Materials Project"}, "ground_state": {"method": "r²SCAN", "program": "our DFT code", "energy_above_hull_meV_per_atom": 0, "magnetic_order": "none"}, "notes_on_the_results": {"notes": ["A charge of +2 isn't counted, since in r²SCAN the last carrier at +2 lies on the host, and is repelled by the defect.", "As the Fermi level rises through the gap, the defect's charge seems to go from +2 to +1, then 0, then −1. (+2/+1) isn't settled, and came out 2.00 eV above the valence-band top and 5.12 eV below the conduction-band bottom. (+1/0) lies 3.38 eV above the valence-band top and 3.73 eV below the conduction-band bottom. (0/−1) lies 3.82 eV above the valence-band top and 3.29 eV below the conduction-band bottom.", "Counting from the valence-band top, the study from r²SCAN's energies, in HSE06's gap of 4.8 eV, has (+2/+1) at 0.40 eV; (+1/0) unsettled at 0.95 eV; (0/−1) at 2.69 eV. That puts (+2/+1) 4.37 eV and (0/−1) 2.08 eV below HSE06's conduction-band bottom. That study's energy at a charge of 0 isn't plain r²SCAN's, whose self-interaction tends to spread a carrier. The trapped hole's energy is taken from its orbital, as calculated in the same structure without that carrier. Not all of that study's levels are settled.", "At a charge of −1, it has 4 O at 1.79 Å, where Tc had 4 O at 1.72 Å. At a charge of 0, with one unpaired electron and 96% of the atoms' spin on two O and one W, it has 4 O at 1.76 to 1.83 Å, where Tc had 4 O at 1.72 Å. At a charge of +1, it has 5 O at 1.75 to 2.13 Å, where Tc had 4 O at 1.72 Å, and lies 0.7 Å off the site, and 3 O atoms have moved 0.9 to 1.1 Å off their sites, and two O have formed a bond of 1.48 Å. At a charge of +2, with one unpaired electron and 88% of the atoms' spin on two O, it has 6 O at 1.72 to 2.09 Å, where Tc had 4 O at 1.72 Å, and lies 0.7 Å off the site, and 2 O atoms have moved 1.2 to 1.3 Å off their sites, and two O have formed a bond of 1.35 Å.", "At a charge of 0, DD-RSH-CAM leaves a force of 3.0 eV/Å, net of any in the perfect cell, on an atom, so that state might gain up to some tenths of an eV by relaxing. With self-interaction taken out, the study in r²SCAN traps a hole 2.69 eV from the valence-band top, at a charge of 0. Methods can differ by half an eV or more on such a carrier, even on one structure.", "The remaining notes are on the crystal's structure and ground state.", "Learned potentials relaxed some other structures of this formula and put them higher, and DFT didn't calculate them, so one may still be lower."]}, "run_times": {"this_property": ["Our DFT code, r²SCAN DFPT permittivity and Born charges with their ground state (12 atoms, 4×4×4 k-mesh, further k-points of its own for the field's response): 9 s on 16 vCPUs (AMD EPYC).", "Our DFT code, RPA@r²SCAN dielectric matrix at one q-point with its ground state (12 atoms, 4 k-points, 842 empty bands, 150 eV screening cutoff): 17 s on 16 vCPUs (Intel Xeon).", "Our DFT code, DD-RSH-CAM single point (12 atoms, 32 k-points): 22 s on 16 vCPUs (Intel Xeon).", "Our DFT code, r²SCAN single point (12 atoms, 4×4×4 k-mesh): 7 s on 4 vCPUs (AMD EPYC).", "Our DFT code, HSE06 single point (12 atoms, 32 k-points): 39 s on 16 vCPUs (AMD EPYC).", "Our DFT code, r²SCAN single point with band energies (12 atoms, 5×5×5 k-mesh, bands at 4 k-points): 7 s on 4 vCPUs (AMD EPYC).", "Our DFT code, r²SCAN DFPT Γ-point phonons, permittivity and Born charges with their ground state (12 atoms, 4×4×4 k-mesh, further k-points of its own for the field's response): 20 s on 16 vCPUs (AMD EPYC).", "pydefect, finite-size charge corrections, 29 runs: 2 to 3 s each on 4 vCPUs, summing to 71 s.", "Its runs, timed or not, include those on the perfect crystal, and the semilocal search for the defect's structures."]}}